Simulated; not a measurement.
{"material": "amorphous SiO₂/largely crystalline HfO₂ with an oxide layer of 75% Na and 25% Mo", "family": "dipole layers between amorphous silica and largely crystalline hafnia", "design": {"dopant": "Na", "codopant": "Mo", "share": 25}, "added_cations_1e14_per_cm2": {"Mo": 1.81, "Na": 5.44}, "method": "Learned potentials made this structure. NEP89 quenched the two films, and PET-MAD relaxed them, and then, with every mass set to 25 u, melted the middle of the stack at 5000 K, held it at 3200 K for 4.5 ps, cooled it to 1400 K in 9 ps and then to 100 K, and relaxed it. r²SCAN at 500 eV (PAW, Γ point, dipole correction) then relaxed it for up to 12 steps, towards 0.12 eV/Å. Atoms tagged 0 stayed where the potentials put them, and those tagged 2 moved as one body. The undoped stacks' and crystalline oxides' values were calculated beforehand in the DFT code, with the same PAW files. A threshold shift is the vacuum step of a blank, which is the same stack with a layer of HfO₂, less this stack's.", "check_against_measurements": "This method missed its check: for six elements, differences between mean shifts were 0.32 V off, where 0.25 was allowed and predicting no change gives 0.44. That supports a large change's direction, and not its size. The other quantities are unchecked. No measured shift was compared for Mo. No measured shift was compared for Na.", "limits": "There is no silicon channel, gate metal or fixed charge, and the layer was put at the interface by hand. The potentials have no explicit long-range electrostatics. PET-MAD's energies favour large dipoles more than r²SCAN's do, so it probably exaggerates differences between layers. The slab's free faces can set its gap. The melt's height is fixed by an assumed volume for each oxide, which the added thickness mostly repeats.", "note": "This is one small glass. Its step scatters from glass to glass by 0.6 to 1.2 V, depending on the layer, so only the mean of many is a prediction. A state's shares are as the DFT code divides it among the atoms, and another division would give other shares.", "zero_of_the_shifts": "The blank only adds HfO₂ to HfO₂, which should shift nothing, yet its vacuum step lies 0.26 ± 0.05 V from that of the stack with no layer, for an unknown cause. So the zero of these shifts is unsure by about that much, and those from the blank were mostly more negative than the measured ones.", "threshold_shift_of_all_cells_V": {"mean": -1.388, "standard_error": 0.07, "cells": 127, "mean_from_the_stack_with_no_layer": -1.122}, "r2SCAN": {"vacuum_step_hafnia_less_silica_eV": -0.402, "slab_gap_eV": 1.96, "highest_filled_state_shares": {"Si": 0.0, "O": 0.95, "Hf": 0.05, "Na": 0.0, "Mo": 0.0}, "lowest_empty_state_shares": {"Si": 0.01, "O": 0.35, "Hf": 0.03, "Na": 0.01, "Mo": 0.61}, "threshold_shift_V": -1.124, "largest_force_left_eV_per_angstrom": 0.428, "dopants": {"Mo": {"effective_coordination_number": 4.45, "oxygen_bond_angstrom": 1.826, "share_of_its_oxygens_on_Si": 0.3, "share_of_its_oxygens_on_Hf": 0.5}, "Na": {"effective_coordination_number": 4.44, "oxygen_bond_angstrom": 2.472, "share_of_its_oxygens_on_Si": 0.64, "share_of_its_oxygens_on_Hf": 0.52}}, "Si_O_Si_bridges": 42, "oxygens_on_one_Si": 12, "O_O_bonds": 0}, "structure_from_the_learned_potentials": {"cell_angstrom": [10.5, 10.5, 29.0], "elements": "Si Si O O Si O Si O Si Si O O O O O O Si O O Si O O Si O O O O O Si O O O O Si O O Si Si O O Si O Si Si O O Si Si O O O O O O Si O O O O O O O Si O O Si O Si Si O O Si O O O Hf Hf O Hf Hf O Hf Hf O O O O O O Hf O O O O O O O O O Hf Hf O O O Hf Hf O O O Hf O O O O Hf O Hf O O Hf Hf O Hf Hf Hf Hf O O O O O Hf O Hf O O O O O Hf O O O Hf Na Na Mo O O O Na O Na Na Mo O O Na O O O", "tags": "10101111000111100010000110110000000110011110001110101001110001100001000111221222111212212211122122212112111212222121112212112121112222112121112211111111111111111", "positions_angstrom": [[0.124, 5.046, 11.19], [3.743, 7.962, 6.366], [8.067, 8.452, 12.145], [6.683, 7.696, 8.261], [9.148, 4.268, 13.948], [1.382, 8.021, 9.614], [6.61, 8.303, 11.48], [2.668, 5.596, 9.326], [7.82, 4.75, 7.419], [2.595, 2.684, 7.695], [5.491, 1.182, 6.532], [2.41, 2.756, 15.144], [3.624, 6.514, 12.478], [3.218, 0.249, 16.044], [6.287, 9.58, 10.434], [7.615, 5.301, 8.937], [2.109, 6.927, 8.675], [10.08, 1.79, 8.531], [6.412, 6.904, 10.648], [6.416, 6.373, 9.145], [4.412, 10.348, 8.494], [3.906, 3.559, 8.014], [4.159, 0.345, 6.958], [8.475, 0.488, 12.435], [3.657, 8.694, 14.155], [9.396, 4.462, 7.255], [3.716, 4.117, 13.332], [4.295, 0.667, 10.786], [6.806, 7.455, 6.649], [1.114, 6.364, 7.543], [6.284, 1.548, 9.028], [2.072, 2.208, 9.131], [2.573, 7.153, 5.514], [4.028, 4.717, 9.135], [5.128, 5.672, 8.482], [10.491, 3.829, 10.105], [10.233, 7.95, 9.754], [6.64, 1.864, 7.463], [7.368, 5.939, 6.393], [1.659, 4.993, 11.765], [3.705, 2.726, 14.168], [9.627, 4.789, 12.464], [9.298, 9.554, 12.213], [9.496, 8.738, 6.721], [3.752, 9.564, 6.066], [1.523, 3.654, 7.022], [4.758, 1.184, 12.236], [0.556, 2.286, 9.786], [4.173, 4.394, 10.748], [0.493, 5.216, 5.326], [5.66, 8.046, 12.73], [6.892, 3.44, 7.186], [3.364, 1.616, 12.971], [9.544, 8.254, 8.282], [1.056, 6.641, 5.951], [10.11, 6.446, 10.443], [9.883, 9.232, 10.664], [0.461, 1.428, 11.09], [3.296, 7.754, 7.93], [2.926, 1.389, 6.804], [8.011, 1.134, 7.066], [0.026, 9.481, 13.208], [3.279, 4.989, 12.044], [10.473, 7.84, 5.768], [5.292, 7.533, 6.033], [9.605, 1.288, 7.037], [10.063, 10.273, 6.656], [5.416, 0.247, 9.685], [0.107, 3.94, 6.318], [7.954, 8.522, 6.179], [10.096, 2.412, 5.929], [4.456, 7.398, 13.581], [1.102, 2.218, 20.032], [10.438, 3.413, 14.599], [1.853, 4.095, 21.857], [8.573, 0.594, 23.239], [7.147, 1.355, 13.658], [4.571, 7.6, 21.664], [3.326, 0.596, 23.249], [5.987, 2.346, 22.138], [7.108, 0.224, 15.332], [6.586, 7.422, 19.337], [9.858, 7.555, 19.388], [9.824, 4.098, 21.653], [5.463, 0.075, 13.211], [9.822, 0.597, 21.657], [4.622, 2.35, 23.615], [8.61, 0.582, 18.055], [4.572, 0.6, 21.661], [0.74, 5.846, 22.139], [8.748, 5.398, 15.014], [9.367, 2.885, 19.342], [5.88, 0.463, 17.712], [9.821, 7.598, 21.654], [1.852, 7.598, 21.859], [7.478, 4.146, 17.748], [9.87, 2.349, 23.613], [7.43, 9.347, 23.663], [7.429, 5.842, 23.668], [7.377, 9.87, 17.224], [5.987, 9.346, 22.141], [8.361, 6.017, 19.47], [3.087, 7.361, 16.604], [2.179, 2.347, 23.674], [0.833, 4.033, 19.193], [5.068, 0.654, 19.516], [2.701, 4.756, 19.454], [2.18, 9.347, 23.673], [8.134, 8.633, 18.856], [3.324, 7.597, 23.251], [7.102, 0.596, 21.847], [4.572, 4.104, 21.663], [1.852, 0.597, 21.861], [0.313, 9.331, 19.922], [0.739, 2.346, 22.142], [6.167, 2.581, 20.017], [7.816, 3.997, 19.665], [5.937, 5.547, 20.024], [9.871, 9.343, 23.613], [8.576, 7.593, 23.24], [2.619, 1.175, 17.655], [7.428, 2.344, 23.662], [10.126, 0.791, 19.315], [8.511, 5.749, 16.988], [0.738, 9.346, 22.142], [4.808, 10.103, 15.152], [7.102, 4.096, 21.848], [9.899, 7.125, 17.461], [0.493, 5.916, 19.983], [4.143, 2.362, 18.522], [7.098, 7.594, 21.855], [3.324, 4.096, 23.25], [9.871, 5.844, 23.61], [8.575, 4.094, 23.238], [10.35, 4.482, 17.265], [5.076, 2.184, 14.84], [4.622, 5.847, 23.625], [1.725, 5.446, 15.477], [2.179, 5.847, 23.67], [4.481, 4.198, 19.301], [3.324, 10.43, 19.038], [1.871, 3.213, 17.518], [4.624, 9.349, 23.619], [5.985, 5.844, 22.146], [0.637, 1.357, 13.338], [6.094, 2.646, 16.811], [1.11, 3.969, 15.966], [6.026, 2.17, 12.088], [5.913, 9.352, 20.056], [4.673, 5.126, 17.404], [1.718, 10.044, 11.058], [8.046, 3.11, 13.801], [1.424, 8.501, 14.919], [8.167, 2.308, 10.814], [4.7, 6.859, 16.773], [4.969, 6.518, 14.859], [6.89, 6.862, 17.328], [3.064, 8.225, 19.782], [0.758, 0.664, 17.744], [4.764, 7.556, 18.514], [5.61, 8.708, 16.256]]}, "structure_after_r2SCAN": {"cell_angstrom": [10.5, 10.5, 29.0], "elements": "Si Si O O Si O Si O Si Si O O O O O O Si O O Si O O Si O O O O O Si O O O O Si O O Si Si O O Si O Si Si O O Si Si O O O O O O Si O O O O O O O Si O O Si O Si Si O O Si O O O Hf Hf O Hf Hf O Hf Hf O O O O O O Hf O O O O O O O O O Hf Hf O O O Hf Hf O O O Hf O O O O Hf O Hf O O Hf Hf O Hf Hf Hf Hf O O O O O Hf O Hf O O O O O Hf O O O Hf Na Na Mo O O O Na O Na Na Mo O O Na O O O", "tags": "10101111000111100010000110110000000110011110001110101001110001100001000111221222111212212211122122212112111212222121112212112121112222112121112211111111111111111", "positions_angstrom": [[0.018, 5.032, 11.065], [3.743, 7.962, 6.366], [7.929, 8.583, 12.19], [6.683, 7.696, 8.261], [8.766, 4.483, 13.691], [1.381, 8.004, 9.627], [6.555, 8.394, 11.374], [2.654, 5.578, 9.29], [7.82, 4.75, 7.419], [2.595, 2.684, 7.695], [5.491, 1.182, 6.532], [1.895, 2.998, 14.712], [3.379, 6.786, 12.139], [2.458, 0.448, 15.684], [6.379, 9.608, 10.266], [7.615, 5.301, 8.937], [2.109, 6.927, 8.675], [10.08, 1.79, 8.531], [6.446, 6.915, 10.651], [6.416, 6.373, 9.145], [4.412, 10.348, 8.494], [3.906, 3.559, 8.014], [4.159, 0.345, 6.958], [8.461, 0.63, 12.145], [3.232, 9.119, 13.666], [9.396, 4.462, 7.255], [3.59, 4.448, 13.291], [4.318, 0.649, 10.77], [6.806, 7.455, 6.649], [1.114, 6.364, 7.543], [6.284, 1.548, 9.028], [2.072, 2.208, 9.131], [2.573, 7.153, 5.514], [4.028, 4.717, 9.135], [5.128, 5.672, 8.482], [10.458, 3.778, 10.038], [10.237, 7.948, 9.732], [6.64, 1.864, 7.463], [7.368, 5.939, 6.393], [1.518, 5.037, 11.703], [3.336, 3.007, 13.97], [9.352, 4.77, 12.183], [9.209, 9.638, 12.13], [9.496, 8.738, 6.721], [3.752, 9.564, 6.066], [1.523, 3.654, 7.022], [4.696, 1.453, 12.102], [0.558, 2.227, 9.803], [4.132, 4.472, 10.759], [0.493, 5.216, 5.326], [5.341, 8.421, 12.385], [6.892, 3.44, 7.186], [3.258, 1.946, 12.689], [9.544, 8.254, 8.282], [1.056, 6.641, 5.951], [10.051, 6.428, 10.325], [9.829, 9.177, 10.664], [0.548, 1.391, 11.12], [3.296, 7.754, 7.93], [2.926, 1.389, 6.804], [8.011, 1.134, 7.066], [-0.133, 9.611, 13.199], [3.14, 5.194, 11.93], [10.473, 7.84, 5.768], [5.292, 7.533, 6.033], [9.605, 1.288, 7.037], [10.063, 10.273, 6.656], [5.426, 0.262, 9.662], [0.107, 3.94, 6.318], [7.954, 8.522, 6.179], [10.096, 2.412, 5.929], [4.1, 7.82, 13.211], [0.829, 2.754, 19.462], [9.966, 3.599, 14.439], [1.606, 4.652, 21.268], [8.326, 1.151, 22.649], [7.204, 1.427, 13.389], [4.324, 8.156, 21.074], [3.079, 1.153, 22.659], [5.74, 2.902, 21.549], [7.553, 0.474, 15.063], [6.404, 7.958, 18.858], [9.709, 8.157, 18.822], [9.576, 4.655, 21.063], [5.36, 0.446, 13.232], [9.575, 1.154, 21.067], [4.375, 2.906, 23.025], [7.968, 1.148, 17.861], [4.325, 1.157, 21.071], [0.492, 6.403, 21.549], [8.462, 5.791, 14.563], [9.088, 3.43, 18.796], [5.389, 0.868, 16.94], [9.574, 8.154, 21.064], [1.605, 8.155, 21.269], [7.254, 4.767, 17.175], [9.623, 2.906, 23.023], [7.183, 9.904, 23.073], [7.182, 6.399, 23.078], [7.056, 10.266, 16.842], [5.74, 9.903, 21.551], [8.198, 6.562, 18.842], [2.656, 7.664, 16.308], [1.932, 2.903, 23.084], [0.641, 4.615, 18.708], [4.763, 1.19, 18.864], [2.494, 5.307, 18.904], [1.933, 9.904, 23.084], [7.987, 9.164, 18.504], [3.077, 8.153, 22.661], [6.854, 1.153, 21.258], [4.325, 4.66, 21.074], [1.605, 1.153, 21.271], [0.124, 9.91, 19.359], [0.492, 2.903, 21.553], [5.901, 3.132, 19.402], [7.566, 4.582, 19.088], [5.753, 6.072, 19.454], [9.624, 9.899, 23.024], [8.328, 8.149, 22.65], [2.146, 1.681, 17.192], [7.181, 2.9, 23.072], [9.681, 1.387, 18.823], [8.291, 6.397, 16.508], [0.491, 9.902, 21.552], [4.205, 10.589, 14.954], [6.855, 4.653, 21.259], [9.722, 7.796, 16.861], [0.301, 6.501, 19.43], [3.789, 2.858, 18.013], [6.851, 8.151, 21.265], [3.077, 4.653, 22.66], [9.624, 6.4, 23.02], [8.328, 4.65, 22.648], [10.117, 5.133, 16.846], [4.478, 2.356, 14.886], [4.374, 6.404, 23.035], [1.353, 5.792, 14.749], [1.932, 6.404, 23.08], [4.252, 4.68, 18.766], [2.986, 10.955, 18.52], [1.623, 3.783, 17.024], [4.376, 9.906, 23.03], [5.738, 6.401, 21.556], [0.426, 1.449, 13.402], [6.005, 3.155, 16.293], [0.731, 4.426, 15.527], [5.983, 2.363, 11.863], [5.7, 9.92, 19.413], [4.52, 5.598, 16.915], [1.741, 9.959, 11.59], [7.617, 3.367, 13.647], [0.973, 8.78, 15.035], [7.802, 3.126, 10.65], [4.33, 7.341, 16.359], [4.607, 6.953, 14.486], [6.76, 7.658, 16.82], [2.733, 8.729, 19.165], [0.242, 1.323, 17.198], [4.537, 8.011, 18.065], [5.134, 9.133, 15.791]]}, "run_times": ["melt and quench of 2 cells with the learned potential PET-MAD, 64 runs (161 atoms): 1,928 to 7,036 s each on 4 vCPUs (AMD EPYC, Intel Xeon).", "r²SCAN relaxation, 127 runs (161 atoms): 103 to 718 s each on 16 vCPUs (AMD EPYC, Intel Xeon).", "HSE06 single point, 4 runs (161 atoms): 745 to 790 s each on 16 vCPUs (AMD EPYC, Intel Xeon)."]}